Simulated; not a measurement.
{"formula": "Rh3Zn2Al", "space_group": "Cmmm", "property": "orbital make-up of the electronic states", "method": {"name": "r²SCAN, with Löwdin's projections of the states", "program": "our DFT code", "known_error": "In our tests on 61 crystals, our DFT code and VASP agreed within 0.05 eV on a centre and 1 point on a share nine times in ten, but another choice of orbitals often changes a share by 10 to 60% of itself, and typically moves a centre by 0.1 eV, or by 0.3 for an early metal's d and 0.7 for a metal's p."}, "notes": ["Our DFT code projects the states on free atoms' orbitals, made orthogonal by Löwdin's method, and our own script averages over energy, so counts and shares are approximate.", "A shell's centre is the mean energy of the middle 80% of its filled states, over all its element's atoms, and its marks are the means around their 10% and 90% points. Its count includes its share of the bonds, so a formally empty shell has one too.", "In our tests against measurement (in arXiv:1505.05245 and arXiv:2007.11150), r²SCAN put the d states of Zn and Cd 1.6 to 3.2 eV too high.", "Energies are from the Fermi level, and states are counted down to −12 eV, or −17 for Zn 3d and Al 3p. A shell may have gaps between its marks, so its centre is a mean and needn't be a level. Weight in a distant band can pull a mark far out, and the centre too.", "Densities of states are of both spins, and are converged to about 5%, except beside narrow peaks and in dips. Those at the Fermi level are averaged over about 0.1 eV, so beside a steep edge they take in its tail.", "The rest of the states lies in shells that aren't named, such as most elements' outer s, or in no orbital, as between the atoms. Most metals' empty p shells aren't projected on, so their neighbours' counts and shares take in part of that weight."], "structure": {"cell": {"a": 4.212, "b": 12.633, "c": 5.969}, "sites": [["Rh", "4k", 0, 0, 0.2523], ["Rh", "8n", 0, 0.332, 0.2543], ["Zn", "2b", 0.5, 0, 0], ["Zn", "2c", 0.5, 0, 0.5], ["Zn", "4i", 0, 0.1666, 0], ["Al", "4j", 0, 0.1656, 0.5]], "relaxed_in": "r²SCAN", "starting_structure": "a calculated one from the Alexandria database"}, "values": {"filled_shells": {"Rh 4d": {"electrons_per_atom": 8.6, "centre_eV": -2.26, "lower_mark_eV": -4.9, "upper_mark_eV": -0.7}, "Zn 3d": {"electrons_per_atom": 10.0, "centre_eV": -6.84, "lower_mark_eV": -7.2, "upper_mark_eV": -5.8}, "Al 3p": {"electrons_per_atom": 2.2, "centre_eV": -3.88, "lower_mark_eV": -7.1, "upper_mark_eV": -1.0}}, "states_at_the_fermi_level_per_eV_per_atom": 0.33, "mean_states_per_eV_per_atom_in_ranges_from_the_fermi_level": {"−1.5 to 0 eV": 1.1, "−0.3 to 0 eV": 0.37, "0 to 0.3 eV": 0.3, "0 to 1.5 eV": 0.21}, "shares_at_the_fermi_level_percent": {"Rh 4d": 72, "Al 3p": 9, "Zn 3d": 2, "the rest": 18}, "states_at_the_fermi_level_per_eV_per_atom_of_its_element": {"Rh 4d": 0.47, "Zn 3d": 0.018, "Al 3p": 0.17}}, "ground_state": {"method": "r²SCAN", "program": "our DFT code", "energy_above_hull_meV_per_atom": 0, "magnetic_order": "none"}, "notes_on_the_results": {"notes": ["Within 1.5 eV of the Fermi level the density of states, per eV and atom and averaged over about 0.1 eV, is highest (1.60) at −0.90 eV. It stays above half of that from −2.33 to −0.43 eV, which reaches beyond those 1.5 eV. Within 1.5 eV of the Fermi level it is lowest (0.13) at +0.80 eV."]}, "run_times": {"this_property": ["Our DFT code, r²SCAN single point with density of states (12 atoms, 486 k-points, 3,179-point k-mesh for the density of states): 39 s on 16 vCPUs (AMD EPYC)."]}}